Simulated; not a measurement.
{"formula": "BaAgAlF6", "space_group": "P312", "property": "Seebeck coefficient against doping and temperature", "of": {"carriers": "holes"}, "method": {"name": "Boltzmann equation at a constant relaxation time, on r²SCAN's bands with spin–orbit coupling", "program": "The DFT code and BoltzTraP2 26.3.1", "known_error": "In our only tests with gaps over 1 eV in r²SCAN, on three oxides and TiCoSb, whose gaps reach 2.2 eV, it fell short of all 14 measured coefficients, typically by a third."}, "notes": ["BoltzTraP2 interpolated the bands from 65 k-points that symmetry leaves distinct, and misses further points near the edges by about 1 meV.", "Each mass is that of one parabolic band with as many holes and the same conductivity or Seebeck coefficient.", "The values without an axis are for grains of all orientations side by side.", "While one sign of carrier conducts, the coefficient depends on how the relaxation time changes with energy, and not on its length. The second set of values has scattering in proportion to the density of states, which in doped crystals missed measurements by more, nearly always falling short, and sometimes had the wrong sign.", "Doping only moves the Fermi level in the static crystal's bands, which is crude at 10²¹ per cm³. Phonon drag and polarons are left out, and whether the crystal can be so doped or so heated isn't calculated.", "The remaining notes are on the crystal's structure and ground state.", "r²SCAN puts Cu's and Ag's filled d levels too high, so such a compound's gap is typically 1 to 2 eV too narrow, and can close."], "caution": "Some of these results are doubtful; see the notes after them.", "structure": {"cell": {"a": 5.731, "c": 5.139}, "sites": [["Ag", "1a", 0, 0, 0], ["Ba", "1d", "1/3", "2/3", 0.5], ["Al", "1e", "2/3", "1/3", 0], ["F", "6l", 0.4097, 0.0717, 0.7964]], "relaxed_in": "r²SCAN", "starting_structure": "a calculated one from the Alexandria database"}, "values": {"net_doping_per_cm3": [1e+18, 1e+19, 1e+20, 1e+21], "seebeck_coefficient_microvolt_per_K": {"300 K": [815, 617, 418, 220], "600 K": [858, 659, 460, 261], "900 K": [871, 673, 474, 274]}, "seebeck_coefficient_with_scattering_by_density_of_states_microvolt_per_K": {"300 K": [776, 577, 379, 187], "600 K": [845, 646, 448, 250], "900 K": [865, 667, 468, 268]}, "seebeck_coefficient_by_axis_microvolt_per_K": {"a": {"300 K": [815, 617, 418, 220], "600 K": [858, 659, 461, 261], "900 K": [872, 673, 475, 274]}, "c": {"300 K": [815, 617, 419, 221], "600 K": [853, 655, 456, 256], "900 K": [867, 669, 470, 270]}}, "conductivity_over_relaxation_time_1e18_per_ohm_m_s": {"300 K": [0.00058, 0.0058, 0.058, 0.53], "600 K": [0.00031, 0.0031, 0.031, 0.3], "900 K": [0.00022, 0.0022, 0.022, 0.21]}, "conductivity_over_relaxation_time_by_axis_1e18_per_ohm_m_s": {"a": {"300 K": [0.00081, 0.0081, 0.081, 0.74], "600 K": [0.00044, 0.0044, 0.043, 0.41], "900 K": [0.0003, 0.003, 0.03, 0.29]}, "c": {"300 K": [0.00013, 0.0013, 0.013, 0.12], "600 K": [6.7e-05, 0.00067, 0.0067, 0.063], "900 K": [4.6e-05, 0.00046, 0.0046, 0.044]}}, "fermi_level_below_the_valence_band_top_eV": {"300 K": [-0.2, -0.14, -0.08, -0.02], "600 K": [-0.45, -0.33, -0.21, -0.09], "900 K": [-0.71, -0.53, -0.35, -0.17]}, "conductivity_mass_in_electron_masses": {"300 K": [48, 48, 49, 53], "600 K": [90, 90, 90, 95], "900 K": [130, 130, 130, 130]}, "seebeck_mass_in_electron_masses": {"300 K": [12, 12, 12, 11], "600 K": [8.4, 8.4, 8.3, 8.0], "900 K": [6.2, 6.2, 6.2, 5.9]}, "highest_power_factor_over_relaxation_time_1e10_W_per_m_K2_s": {"300 K": 2.6, "600 K": 2.0, "900 K": 1.6}, "doping_at_that_power_factor_per_cm3": {"300 K": 1e+21, "600 K": 1e+21, "900 K": 1e+21}, "seebeck_coefficient_at_that_power_factor_microvolt_per_K": {"300 K": 220, "600 K": 261, "900 K": 274}, "gap_of_these_bands_eV": 3.44}, "ground_state": {"method": "r²SCAN", "program": "dft", "energy_above_hull_meV_per_atom": 62, "magnetic_order": "none"}, "notes_on_the_results": {"notes": ["The holes are so heavy that they may hop rather than move in bands, which the calculation assumes.", "The bands have a gap of 3.44 eV, against a gap of 3.55 eV without spin–orbit coupling.", "Within 0.3 eV of their top, the valence bands have maxima at A (one valley) and at A (one valley, 0.09 eV lower). Valleys with a barrier of under 15 meV between them count as one.", "The highest power factor is sought among the dopings of 10¹⁷ to 10²¹ per cm³ that give the coefficient the carriers' own sign, and leave the Fermi level within 0.5 eV of the gap. At 300, 600 and 900 K it is still rising at one of those limits."]}, "run_times": {"this_property": ["r²SCAN+SOC single point with band energies, 2 runs (9 atoms, 80 k-points): 11 s (bands at 50 k-points) and 17 s (bands at 44 k-points) on 16 vCPUs.", "r²SCAN+SOC single point with band energies (9 atoms, 80 k-points, bands at 3 k-points): 19 s on 4 vCPUs (Intel Xeon).", "BoltzTraP2, band interpolation and Boltzmann transport (9 atoms, 12 bands, 65 irreducible k-points): 7 s on 4 vCPUs (Intel Xeon).", "BoltzTraP2, band interpolation and search for valleys (9 atoms, 12 bands, 65 irreducible k-points): 3 s on 4 vCPUs (Intel Xeon).", "Together these used 9.4 vCPU-minutes."]}}